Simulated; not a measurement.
{"formula": "Cd2SiO4", "space_group": "Fddd", "property": "relaxed structure and ground state", "method": {"name": "PBE+D3", "program": "dft", "in_general": "The crystal is relaxed with density functional theory in a plane-wave PAW code, using PBE+D3, with spin. That is PBE, a GGA functional, with the D3(BJ) correction for dispersion forces. DFT starts from a learned potential's guess (PET-MAD or PET-OMat) where that lies near the starting structure, and from the starting structure too where the guess goes far. A few collinear magnetic orders are tried wherever a moment survives, and the relaxation keeps the starting symmetry unless such an order lowers it. All this is at 0 K, for perfectly ordered crystals, without zero-point energy, spin–orbit coupling or a Hubbard U."}, "values": {"volume_Å3_per_atom": 12.69, "density_g_per_cm3": 5.92, "formation_energy_eV_per_atom": -1.873, "band_gap_eV": 1.59, "least_direct_gap_eV": 1.7, "magnetic_order": "none"}, "structure": {"origin_choice": 2, "cell": {"a": 6.046, "b": 9.871, "c": 11.911}, "sites": [["Cd", "16f", 0.125, 0.4409, 0.125], ["Si", "8a", 0.125, 0.125, 0.125], ["O", "32h", 0.0304, 0.2706, 0.4492]], "relaxed_in": "PBE+D3", "starting_structure": "a calculated one from the Materials Project", "before_relaxation": {"space_group": "Fddd", "origin_choice": 2, "cell": {"a": 6.018, "b": 9.836, "c": 11.923}, "sites": [["Cd", "16f", 0.125, 0.4408, 0.125], ["Si", "8a", 0.125, 0.125, 0.125], ["O", "32h", 0.0307, 0.2712, 0.4487]]}}, "notes_on_the_results": {"notes": ["Relaxed Cd₂SiO₄: space group Fddd, 14 atoms in the primitive cell, 12.69 Å³ per atom, 5.92 g/cm³", "Neighbours: Cd has 6 O (2 at 2.20, 2 at 2.40 and 2 at 2.45 Å) [distorted CdO₆ trigonal prism]. Si has 4 O at 1.65 Å [SiO₄ tetrahedron, angles 103 to 115°]. O has 1 Si at 1.65 Å and 3 Cd (1 at 2.20, 1 at 2.40 and 1 at 2.45 Å). The shortest Cd–Si distance is 3.12 Å and Cd–Cd 3.29 Å.", "Formation energy: −1.873 eV per atom, from hcp Cd (space group P6_3/mmc), Si (space group Fd-3m) and O₂ molecules.", "Magnetism: no moments survive from a start with parallel spins.", "Band gap (PBE+D3): 1.59 eV, indirect, from a point near k = (0, 0, 0.67) to Γ. The least direct gap is 1.70 eV, at Γ. Here k is in the reciprocal axes of the conventional cell."]}, "run_times": {"this_calculation": ["PBE+D3 single point, 2 runs (14 atoms): 8 s (63 k-points, spin-polarised) and 11 s (245 k-points) on 4 vCPUs (Intel Xeon).", "PBE+D3 relaxation (14 atoms, 63 k-points, 7 steps): 9 s on 4 vCPUs (Intel Xeon).", "PBE+D3 single point with band energies, 2 runs (14 atoms, 63 k-points): 7 s (bands at 12 k-points) and 14 s (bands at 89 k-points) on 4 vCPUs (Intel Xeon).", "s-dftd3, D3 dispersion energies at several volumes (14 atoms): 2 s on 4 vCPUs (AMD EPYC).", "Together these used 3.4 vCPU-minutes."]}}